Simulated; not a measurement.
{"material": "amorphous La₇₉Si₂₁ oxynitride with 41% N", "family": "amorphous high-κ oxides", "design": {"base": "La", "second": "Si", "second_percent": 21, "third": null, "third_percent": 0, "fourth": null, "fourth_percent": 0, "nitrogen": 41}, "nominal_atomic_percent": {"La": 33.88, "N": 23.42, "O": 33.7, "Si": 9.01}, "method": "The learned potential PET-MAD-S 1.6 cooled 6 melts of about 98 atoms (starting temperature 3600 to 4300 K) at 79 to 94 K/ps, with its pressure corrected to DFT's, to 45% of their starting temperature, and then to 300 K in a few ps. r²SCAN+rVV10 then relaxed each glass's atoms and volume at 0 K. Springs kept the hot anions from pairing. So fast a quench leaves more disorder than a real glass has, and the composition may really crystallise or unmix. VASP then calculated the cells in r²SCAN+rVV10 at one k-point, without spin. A cell counts as relaxed if no force is over 0.15 eV/Å. A learned potential proposes how the ions follow a strain or a field, and directions in which it slides are pinned. That can leave one cell's modulus a fifth too high. The moduli are Voigt's averages, an upper bound. Neighbours are counted within 1.32 times the cation's usual distance to its three nearest anions, and their means are over the cations. The mean bond length averages each kind of bond's median. The formation energy is from the elements' crystals and molecules, whose runs had their own cutoff and k-meshes, with no correction. The electrons' responses are plain r²SCAN's. The spectrum is of independent electrons on a finer mesh, with the empty bands raised by HSE06's shift. Tauc's line is fitted where α is 30,000 to 200,000 per cm, and no gap is given where it ends well below the cells' lowest transitions. The index is at 633 nm, from ε∞ in a finite field, with that spectrum's dispersion.", "check_against_measurements": {"summary": "Against measurements on dense films and bulk glasses of oxides and oxynitrides, this method's mean error, and its root-mean-square error in a change, were: density 1% low and 5% (45 cases); Young's modulus 18% low and 21% (29 cases); index 1% high and 3% (34 cases); dielectric constant κ 3% low and 37% (76 cases); Tauc gap 13% low and 23% (31 cases, and 1 with no value). Over amorphous materials of all sorts, they were 1% high and 2% for 50 bond lengths, and 1% high and 13% for 53 coordination numbers. No formation energy or thermal conductivity was compared.", "properties": {"density": {"bar": "met", "least_change_taken_as_resolved": "12%"}, "Young's modulus": {"bar": "missed, with an error in a change of 21% (23% among films), against a bar of 11% and 64% for predicting no change", "least_change_taken_as_resolved": "26%"}, "refractive index": {"bar": "missed, with an error in a change of 4.1% among films, against a bar of 3.5% and 19% for predicting no change", "least_change_taken_as_resolved": "7%"}, "dielectric constant κ": {"bar": "missed, with an error in a change of 37% (45% among films), against a bar of 15% and 90% for predicting no change", "least_change_taken_as_resolved": "57%"}, "Tauc gap": {"bar": "missed, with an error in a change of 23%, against a bar of 9% and 39% for predicting no change", "least_change_taken_as_resolved": "26%"}, "mean bond length": {"bar": "missed, with an error in a change of 2.7% among films, against a bar of 2% and 22% for predicting no change", "least_change_taken_as_resolved": "4%"}, "mean coordination number": {"bar": "missed, with an error in a change of 13% (15% among films), against a bar of 10% and 69% for predicting no change", "least_change_taken_as_resolved": "17%"}}}, "known_limit": "In the comparison with measurements, five of nine films with much La or Zr had a calculated κ of 1.6 to 1.8 times the measured one, though two of LaLuO₃ had a third too little. So a rise in κ that comes from adding either may not be real.", "density_g_per_cm3": {"mean": 5.829, "standard_error": 0.023, "cells": 6}, "youngs_modulus_gpa": {"mean": 82.864, "standard_error": 2.473, "cells": 6}, "refractive_index": {"mean": 2.283, "standard_error": 0.005, "cells": 4}, "static_dielectric_constant": {"mean": 25.391, "standard_error": 0.778, "cells": 4}, "tauc_gap_ev": {"mean": 3.166, "standard_error": 0.038, "cells": 4}, "mean_coordination": {"mean": 5.783, "standard_error": 0.043, "cells": 6}, "mean_bond_length_angstrom": {"mean": 2.4, "standard_error": 0.004, "cells": 6}, "formation_energy_ev_per_atom": {"mean": -2.673, "standard_error": 0.009, "cells": 6}, "reuss_lower_bound_on_youngs_modulus_gpa": 70.313, "neighbours": {"La": {"N": {"number": 2.51, "median_distance_angstrom": 2.555}, "O": {"number": 3.745, "median_distance_angstrom": 2.492}}, "N": {"La": {"number": 3.638, "median_distance_angstrom": 2.555}, "Si": {"number": 0.942, "median_distance_angstrom": 1.728}}, "O": {"La": {"number": 3.764, "median_distance_angstrom": 2.492}, "Si": {"number": 0.412, "median_distance_angstrom": 1.669}}, "Si": {"N": {"number": 2.453, "median_distance_angstrom": 1.728}, "O": {"number": 1.547, "median_distance_angstrom": 1.669}}}, "spectrum": {"note": "Near and below the gap it includes the defect states that so fast a quench leaves.", "photon_energy_ev": [2.2, 2.7, 3.2, 3.7, 4.2, 4.7, 5.2, 5.7, 6.2], "epsilon_2": [0.0, 0.0, 0.033, 0.529, 1.599, 2.677, 3.61, 4.178, 4.347]}, "notes_on_the_results": {"remarks": ["HSE06's highest filled and lowest empty levels at Γ, which may be a defect's, lie 3.13, 3.29, 3.15, 2.96 eV apart in the cells. It puts the six levels on each side of the gap 0.80 eV further apart, on average, than r²SCAN does.", "Tauc's line is fitted to the cells' mean r²SCAN spectrum of independent electrons, raised by that much, where α is 30,000 to 200,000 cm⁻¹. α first reaches 10,000 cm⁻¹ at 3.45 eV and 100,000 cm⁻¹ at 4.10 eV.", "The cells' own indices are 2.286, 2.278, 2.272, 2.295, and those cells' mean density is 5.838 g/cm³."]}, "run_times": ["melt and quench on the learned potential PET-MAD-S 1.6 (with VASP's single points, to correct its pressure), 6 runs (98 to 100 atoms): 7,148 to 7,964 s each on 4 vCPUs (AMD EPYC).", "r²SCAN+rVV10 relaxation in VASP, 6 runs (98 to 100 atoms): 1,236 to 3,608 s each on 16 vCPUs (AMD EPYC).", "r²SCAN response to a field in VASP, 4 runs (98 atoms): 2,715 to 6,671 s each on 16 vCPUs (AMD EPYC, Intel Xeon).", "r²SCAN+rVV10 force constants in VASP, 4 runs (98 atoms): 1,264 to 3,011 s each on 16 vCPUs (AMD EPYC, Intel Xeon).", "r²SCAN+rVV10 elastic constants in VASP, 6 runs (98 to 100 atoms): 2,216 to 4,526 s each on 16 vCPUs (AMD EPYC, Intel Xeon).", "HSE06 levels in VASP, 4 runs (98 atoms): 466 to 678 s each on 16 vCPUs (AMD EPYC).", "r²SCAN optical spectrum in VASP, 4 runs (98 atoms): 1,289 to 1,708 s each on 16 vCPUs (AMD EPYC, Intel Xeon).", "r²SCAN response to a field in VASP (again, by damped steps, as the Born charges had missed their sum rule) (98 atoms): 5,976 s on 16 vCPUs (AMD EPYC)."]}